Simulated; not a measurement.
{"title": "GaCl(g) → GaCl*, on InP(001)-2×4 with mixed dimers", "sort": "adsorption of a growth species", "process": "epitaxy on InP from the vapour, or its doping, pretreatment or contamination", "equation": "GaCl(g) → GaCl*", "surface": "InP(001)-2×4 with mixed dimers: one In–P dimer on a whole layer of paired In atoms. It is clean. In the equation, * marks a group on the surface.", "molecules": ["gallium monochloride"], "series": [{"series": "adsorption of a growth species, as the reaction changes (crystal: InP; face: (001)-2×4 with mixed dimers; cover: none)", "what_changes": "the reaction", "here": "GaCl(g) → GaCl*"}, {"series": "adsorption of a growth species, as the crystal changes (reaction: GaCl(g) → GaCl*; face: (001)-2×4 with mixed dimers; cover: none)", "what_changes": "the crystal", "here": "InP"}, {"series": "adsorption of a growth species, as the face changes (reaction: GaCl(g) → GaCl*; crystal: InP; cover: none)", "what_changes": "the face", "here": "(001)-2×4 with mixed dimers"}], "method": {"slab": "The slab has 7 atomic layers, and was built at the bulk's r²SCAN+rVV10 lattice constants. Its lowest two layers are held, as is the underside's ending of H on three dangling bonds in four. The top's reconstruction and cover were chosen, and weren't tested against others. For this record DFT relaxed all but the 56 held atoms of the slab's 124 (In₅₀P₅₀H₂₄), in a periodic cell of 16.65 by 16.65 Å at 90° (2.77 nm²) that is 25 Å high.", "dft": "Plane-wave PAW DFT in our DFT code, with a cutoff of 510 eV (around which the plane waves fade out), the single k-point (0.25, 0.25), Gaussian smearing of 0.02 eV and a dipole correction. Each gas is one molecule in a box, at the same cutoff. Structures were converged on r²SCAN+rVV10's own forces, to 0.03 eV/Å unless a doubt says otherwise, by our optimiser, in which a learned potential only chooses the next point. Each energy is then a single point with a search for lower electronic states, magnetic ones included. The values in HSE06-D3(BJ), rev-vdW-DF2, RPBE and ωB97M-V are such single points on r²SCAN+rVV10's structures, and not those methods' own minima or saddles. RPBE has no dispersion term, so can put a state that dispersion binds, as it does a large adsorbed molecule, far too high.", "search": "Where a state's sites or forms were searched, that was done with the potential PET-MAD (PET-MAD-S 1.6, learned from r²SCAN without spin), with D3(BJ) added. DFT relaxed the lowest few, and its lowest is given, passing over any that were seen to have split or swapped atoms. A lower form may exist."}, "known_errors": ["This sort of step hasn't been checked against measurements. Where 17 of our saddles' energies from the gas were set against experiments, mostly for small molecules on silicon and metals, r²SCAN+rVV10 was off by 0.38 eV on average (70% of their mean size), and too low in 16. On the same structures the error was 0.30 eV (55%) in rev-vdW-DF2, 0.28 eV (51%) in RPBE.", "On our structures, mostly of non-metals, VASP's single points repeated 133 of r²SCAN+rVV10's barriers to 0.008 eV on average (1% of their mean size), and 159 reaction energies to 0.012 eV (1%). A finer k-mesh moved such values by under 0.01 eV on average (under 1%), and by 0.17 eV at most.", "Energies are electronic ones, extrapolated to no smearing, with no zero-point, thermal or entropy terms and no spin–orbit coupling. They hold for this slab and coverage, and the slab's size wasn't varied for this case."], "doubts": ["Some of these results are doubtful; see the notes after them."], "values": [{"quantity": "adsorption energy", "definition": "The energy with the molecule in the lowest place that was found, less that of the surface and the molecule apart, so it's negative where it binds. No path from the gas was calculated.", "eV": {"r²SCAN+rVV10": -1.3, "HSE06-D3(BJ)": -1.37, "rev-vdW-DF2": -0.83, "RPBE": -0.39, "ωB97M-V": -1.17}, "agreement": "The slab's 4 methods with dispersion agree on the sign, and span 0.54 eV, or 42% of r²SCAN+rVV10's value. RPBE, without dispersion, has the same sign as r²SCAN+rVV10."}], "states": {"about": "All of these are r²SCAN+rVV10's, unless a key names another method. An atom's number is its place in the cell, and a bonded neighbour is any atom within about 1.3 times the sum of the covalent radii, which at a saddle can be a mere contact. A slab's gap and edges are those of the whole thin slab at its k-points, surface states and underside included, so they aren't the material's own. Those points omit Γ, so they can overstate even the slab's gap, and serve only to compare states. Where a molecule has no bound empty level, its LUMO is a state of its box. The dipole is the whole cell's, and is positive where its positive end is on top.", "each": [{"state": "the surface", "formula": "In₅₀P₅₀H₂₄", "forms_relaxed_by_dft": 1, "gap_eV": {"r²SCAN+rVV10": 1.37, "HSE06-D3(BJ)": 1.69}, "band_edges_from_the_vacuum_eV": {"r²SCAN+rVV10": {"highest_filled": -4.67, "lowest_empty": -3.29}, "HSE06-D3(BJ)": {"highest_filled": -4.76, "lowest_empty": -3.07}}, "dipole_e_Å": 0.26}, {"state": "GaCl in the gas", "formula": "GaCl", "bonded_neighbours_Å": {"Ga1": "Cl2 2.20", "Cl2": "Ga1 2.20"}, "bader_charges_e": {"Ga1": 0.65, "Cl2": -0.65}, "homo_lumo_gap_eV": {"r²SCAN+rVV10": 4.64, "HSE06-D3(BJ)": 5.15}}, {"state": "GaCl on the surface", "formula": "GaIn₅₀P₅₀H₂₄Cl", "forms_relaxed_by_dft": 8, "bonded_neighbours_Å": {"Ga125": "Cl126 2.21, P3 2.28, In15 2.58", "Cl126": "Ga125 2.21"}, "bader_charges_e": {"Ga125": 0.72, "Cl126": -0.66}, "gap_eV": {"r²SCAN+rVV10": 1.4, "HSE06-D3(BJ)": 1.73}, "band_edges_from_the_vacuum_eV": {"r²SCAN+rVV10": {"highest_filled": -4.84, "lowest_empty": -3.44}, "HSE06-D3(BJ)": {"highest_filled": -4.95, "lowest_empty": -3.23}}, "dipole_e_Å": -0.06, "positions_Å": "P3 7.23 9.52 16.54; In15 10.87 10.46 14.27; Ga125 9.11 10.74 16.14; Cl126 9.23 12.60 17.32"}]}, "notes_on_the_results": {"doubts": ["With the molecule on it, the slab's own P3–In15 parted, so the adsorption energy includes that opening."]}, "run_times": ["relaxations with the learned potential PET-MAD and D3(BJ) (126 atoms): 210 s on 8 vCPUs (AMD EPYC).", "r²SCAN+rVV10 relaxation in our DFT code, with the learned potential PET-MAD choosing the steps, 9 runs (124 to 126 atoms): 142 to 620 s each on 16 vCPUs (AMD EPYC 9755, Intel Xeon, Intel Xeon 6975P-C, Intel Xeon Platinum 8259CL, Intel Xeon Platinum 8488C).", "r²SCAN+rVV10 single point in our DFT code, with a search for lower electronic states, 9 runs (124 to 126 atoms): 228 to 509 s each on 16 vCPUs (Intel Xeon).", "rev-vdW-DF2 single point in our DFT code, with a search for lower electronic states, 2 runs (124 to 126 atoms): 242 to 294 s each on 16 vCPUs (AMD EPYC 9755, Intel Xeon).", "RPBE single point in our DFT code, with a search for lower electronic states, 2 runs (124 to 126 atoms): 145 to 277 s each on 16 vCPUs (AMD EPYC 9755, Intel Xeon).", "HSE06-D3(BJ) single point in our DFT code, with a search for lower electronic states, 2 runs (124 to 126 atoms): 1,461 to 1,662 s each on 16 vCPUs (Intel Xeon, Intel Xeon 6975P-C).", "a run of our DFT code that needed more memory, 2 runs (124 to 126 atoms): 931 to 1,652 s each on 16 vCPUs (AMD EPYC 9R45, Intel Xeon).", "ωB97M-V single point in our DFT code, with a search for lower electronic states, 2 runs (124 to 126 atoms): 2,051 to 4,988 s each on 32 vCPUs (AMD EPYC, Intel Xeon).", "r²SCAN+rVV10 relaxation of a molecule in our DFT code, with the learned potential PET-MAD choosing the steps (2 atoms): 15 s on 8 vCPUs (AMD EPYC).", "r²SCAN+rVV10 single point of a molecule in our DFT code, with a search for lower electronic states (2 atoms): 13 s on 8 vCPUs (AMD EPYC).", "rev-vdW-DF2 single point of a molecule in our DFT code, with a search for lower electronic states (2 atoms): 8 s on 8 vCPUs (AMD EPYC).", "RPBE single point of a molecule in our DFT code, with a search for lower electronic states (2 atoms): 5 s on 8 vCPUs (AMD EPYC).", "HSE06-D3(BJ) single point of a molecule in our DFT code, with a search for lower electronic states (2 atoms): 11 s on 8 vCPUs (AMD EPYC).", "ωB97M-V single point of a molecule in our DFT code, with a search for lower electronic states (2 atoms): 25 s on 8 vCPUs (AMD EPYC)."]}